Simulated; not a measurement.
{"formula": "Ba3AgNb2O9", "space_group": "C2/m", "property": "electronic permittivity and Born charges", "method": {"name": "HSE06 perturbation theory, with the ions held, on the structure from r²SCAN, in its magnetic order and averaged over that order's domains", "program": "dft", "known_error": "In our tests of HSE06 on 15 magnetic insulators, beside four in which it gave no value or didn't finish, the electronic permittivity was typically 6% from the measured one, and no crystal's mean error was much over 10%, except in two compounds of Eu, whose values were 20 and 51% too high, but no tested crystal had a moment on a 4d or 5d metal."}, "notes": ["The indices and the reflectance, at normal incidence, hold well below the gap and above the vibrations, and the polarisability is by Clausius and Mossotti's relation. A single permittivity is a mean over directions, and the single index and the reflectance follow from the mean electronic permittivity. The principal indices are listed lowest first, and the birefringence is their spread.", "Tensors have x along a and y in the plane of a and b, and a Born tensor is that of the atom at its site's listed position, with a row for each direction of the field. An element's sites are numbered in the structure's order.", "The structure's stability wasn't tested in HSE06.", "The remaining notes are on the crystal's structure and ground state.", "r²SCAN can choose the wrong magnetic order, or give one to a crystal that really has none."], "caution": "Some of these results are doubtful; see the notes after them.", "values": {"electronic_permittivity": 5.01, "refractive_index": 2.24, "principal_refractive_indices": [2.086, 2.302, 2.32], "birefringence": 0.234, "reflectance_below_the_gap": 0.146, "electronic_polarisability_Å3_per_formula_unit": 29.8, "electronic_permittivity_tensor": [[4.64, 0, 0.43], [0, 5.38, 0], [0.43, 0, 5.02]], "born_charges_e": [{"site": "Ag", "mean": 2.66, "tensor": [[2.07, 0, 0.42], [0, 3.02, 0], [0.42, 0, 2.88]]}, {"site": "Ba1", "mean": 2.77, "tensor": [[2.91, 0, 0.05], [0, 2.89, 0], [-0.13, 0, 2.49]]}, {"site": "Ba2", "mean": 2.78, "tensor": [[2.77, 0, -0.09], [0, 2.68, 0], [0.05, 0, 2.89]]}, {"site": "Nb", "mean": 7.47, "tensor": [[7.28, 0, 0.63], [0, 7.98, 0], [0.66, 0, 7.16]]}, {"site": "O1", "mean": -3.11, "tensor": [[-4.04, 0, 1.29], [0, -2.12, 0], [1.61, 0, -3.18]]}, {"site": "O2", "mean": -3.21, "tensor": [[-2.56, 1.26, -1.11], [1.13, -3.82, 1.62], [-1.07, 1.74, -3.26]]}, {"site": "O3", "mean": -2.64, "tensor": [[-3.42, 0, 1.06], [0, -1.93, 0], [0.84, 0, -2.56]]}, {"site": "O4", "mean": -2.78, "tensor": [[-2.27, -0.9, -0.69], [-1.01, -3.4, -1.36], [-0.71, -1.29, -2.66]]}]}, "structure": {"cell": {"a": 10.348, "b": 5.785, "c": 7.293, "beta": 93.5}, "sites": [["Ag", "2a", 0, 0, 0], ["Ba", "2c", 0, 0, 0.5], ["Ba", "4i", 0.3318, 0, 0.1657], ["Nb", "4i", 0.3383, 0, 0.6694], ["O", "2d", 0, 0.5, 0.5], ["O", "4f", 0.25, 0.25, 0.5], ["O", "4i", 0.1952, 0, 0.8164], ["O", "8j", 0.0743, 0.2591, 0.1888]], "relaxed_in": "r²SCAN", "starting_structure": "a calculated one from the Alexandria database"}, "ground_state": {"method": "r²SCAN", "program": "dft", "energy_above_hull_meV_per_atom": 24, "magnetic_order": "antiferromagnetic"}, "notes_on_the_results": {"notes": ["Where the gap without exact exchange is narrow or closed, as it is here, HSE06's electronic permittivity can be far off.", "The remaining notes are on the crystal's structure and ground state.", "The crystal's relaxation began in space group P-3m1 with 15 atoms in the primitive cell, and didn't keep that symmetry.", "Without a U, the gap in r²SCAN of a compound with moments on an open d shell can be several times too narrow."]}, "run_times": {"this_property": ["HSE06 single point (30 atoms, 24 k-points, spin-polarised): 2.7 min on 16 vCPUs (Intel Xeon).", "HSE06 DFPT permittivity and Born charges with their ground state (30 atoms, 24 k-points, further k-points of its own for the field's response, spin-polarised): 50 min on 32 vCPUs (Intel Xeon).", "Together these used 28 vCPU-hours."]}}